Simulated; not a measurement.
{"material": "amorphous Al₇₃Zr₁₀Si₉Li₈ oxide", "nominal_atomic_percent": {"Al": 29.03, "Li": 3.18, "O": 60.24, "Si": 3.58, "Zr": 3.98}, "how_its_cells_were_made": "The learned potential PET-MAD-S 1.6 cooled 6 melts of about 101 atoms (starting temperature 3400 to 4000 K) at 92 to 110 K/ps, with its pressure corrected to DFT's, to 45% of their starting temperature, and then to 300 K in a few ps. VASP, in r²SCAN+rVV10 without spin, then relaxed each glass's atoms and volume at 0 K. Springs kept the hot anions from pairing. So fast a quench leaves more disorder than a real glass has, and the composition may really crystallise or unmix.", "cell": "Number 3 of 6. One cell's values scatter about the glass's.", "atoms_in_the_cell": {"Al": 29, "Li": 3, "O": 61, "Si": 4, "Zr": 4}, "structure": {"method": "A learned potential's quench, last relaxed in r²SCAN+rVV10 by our DFT code.", "cubic_cell_side_angstrom": 10.383, "positions_angstrom": {"Al": [[0.22, 0.39, 7.12], [3.16, 2.38, 4.66], [1.77, 4.11, 6.97], [5.34, 0.24, 5.52], [4.28, 1.83, 10.12], [9.13, 4.27, 7.58], [2.58, 3.25, 1.56], [0.27, 5.1, 1.53], [8.87, 7.11, 5.91], [3.88, 6.7, 7.7], [6.82, 3.26, 8.56], [1.16, 8.99, 1.11], [0.98, 7.05, 9.58], [8.98, 2.21, 4.62], [5.97, 6.81, 0.08], [4.14, 4.35, 9.04], [6.59, 0.19, 9.94], [2.48, 4.95, 4.13], [10.14, 5.2, 4.62], [4.83, 9.61, 8.02], [8.5, 5.5, 0.08], [5.37, 4.11, 1.14], [7.14, 8.6, 3.7], [8.09, 1.28, 7.29], [3.63, 8.39, 0.02], [2.75, 1.47, 7.61], [9.98, 8.23, 3.67], [8.9, 10.35, 1.61], [7.15, 9.03, 6.78]], "Li": [[0.89, 2.69, 9.42], [9.75, 2.82, 1.93], [2.42, 7.25, 2.62]], "O": [[8.96, 6.54, 4.0], [5.42, 3.9, 7.54], [0.67, 7.88, 2.35], [6.3, 3.29, 2.4], [8.07, 9.85, 0.17], [5.99, 0.74, 1.61], [0.22, 7.54, 5.39], [9.06, 10.17, 7.85], [2.32, 7.24, 0.27], [0.1, 9.83, 4.22], [8.35, 1.65, 1.56], [7.97, 8.55, 5.25], [6.34, 5.54, 1.28], [8.08, 4.47, 9.11], [2.82, 9.62, 1.02], [5.35, 8.85, 6.37], [2.91, 5.14, 7.96], [1.34, 9.57, 6.62], [1.31, 4.87, 5.47], [4.81, 0.28, 9.59], [10.33, 1.98, 3.52], [0.37, 3.84, 7.99], [10.28, 5.89, 10.32], [0.32, 0.14, 1.72], [3.68, 4.37, 0.69], [0.91, 5.35, 3.13], [8.87, 4.82, 1.68], [8.92, 3.94, 4.19], [5.68, 9.55, 3.95], [0.81, 7.24, 7.88], [5.19, 8.2, 0.73], [0.96, 3.53, 0.99], [9.55, 1.46, 6.12], [1.23, 1.09, 8.36], [7.49, 1.51, 3.94], [2.86, 7.42, 6.25], [4.95, 6.01, 9.21], [7.2, 1.54, 8.92], [5.02, 6.2, 6.37], [6.88, 0.42, 6.36], [2.23, 2.44, 6.23], [6.33, 7.02, 3.67], [2.74, 3.43, 3.28], [3.87, 4.04, 5.35], [5.56, 3.21, 9.98], [3.78, 8.31, 8.61], [4.55, 1.34, 4.38], [8.17, 7.64, 7.45], [3.31, 2.64, 8.89], [9.22, 5.44, 6.3], [0.16, 8.62, 10.06], [2.3, 0.91, 3.55], [3.31, 8.8, 3.56], [3.57, 6.19, 3.66], [6.43, 4.54, 4.96], [6.58, 9.28, 8.57], [8.5, 9.01, 2.69], [7.93, 3.06, 7.12], [7.72, 7.04, 10.14], [3.54, 1.8, 1.29], [4.14, 0.54, 7.01]], "Si": [[1.36, 7.98, 6.52], [6.97, 1.79, 2.44], [0.73, 0.59, 3.34], [5.23, 4.61, 6.04]], "Zr": [[7.37, 5.2, 3.34], [4.49, 7.62, 4.65], [4.04, 0.04, 2.67], [8.73, 8.57, 9.15]]}}, "density": {"method": "The volume that VASP's r²SCAN+rVV10 gave after the learned potential's quench.", "known_error": "It was 4% from the measured density (root mean square) in 45 oxide glasses and dense films.", "g_per_cm3": 3.35}, "thermal_conductivity": {"method": "Calculated by the harmonic theory of Allen and Feldman, in r²SCAN+rVV10 without spin, by our plane-wave PAW DFT code. That relaxed the cell's atoms again at its volume, to 0.003 eV/Å, and found its force constants by perturbation theory, at 500 eV and Γ. They were interpolated to 4×4×4 wavevectors, with the long-ranged forces of the Born charges. A mode's diffusivity sums its couplings to the others by the heat flux, and we gave that sum's delta function a Gaussian's standard deviation of 1.5 meV, which is four spacings of the lower half of the modes. The modes have Bose–Einstein statistics, and the structure is frozen at every temperature. Anharmonicity, the long free paths of sound waves, any electrons' heat and a film's interfaces are left out.", "known_error": "It usually reads low, and it failed its check on films. For about 55 bulk oxide glasses at room temperature, it gave a median 0.8 of the measured value, and 0.65 to 1.1 for eight in ten. About a quarter of those were measured as diffusivities, which we multiplied by our own heat capacities. For 19 oxide and nitride films the median was 0.8 too, but that range was 0.5 to 1.6, and it predicted the changes between one laboratory's films no better than assuming none. In–Zn and In–Ga–Zn oxides read 0.45 to 0.75, and no oxide of Hf or Zr could be checked. Other temperatures are nearly unchecked, and the cold values can be much lower still, as Si₃N₄'s was at 100 K.", "at_300_k_w_per_m_k": 1.28, "along_x_y_and_z_at_300_k_w_per_m_k": [1.42, 1.23, 1.19], "by_temperature_w_per_m_k": {"100 K": 0.515, "150 K": 0.795, "200 K": 1.01, "250 K": 1.16, "300 K": 1.28, "400 K": 1.43, "500 K": 1.52, "600 K": 1.57}}, "dielectric_response": {"method": "Perturbation theory in r²SCAN+rVV10 by our DFT code, on a shifted 2×2×2 mesh, with the ions' part from the harmonic modes at Γ. One soft mode can dominate that part in a cell.", "known_error": "These weren't themselves checked against measurements. In 356 oxide cells both constants were a median 2% above those of a method in VASP, whose static constant erred by about 25% against measured oxides. That one was 1.6 to 1.8 times too high for five of nine films with much La or Zr, and only 0.4 to 0.6 of the four highest measured constants, those of Nb₂O₅, SrTa₂O₆, LaLuO₃ and a bismuth borate.", "electronic_dielectric_constant": 2.96, "static_dielectric_constant": 9.76, "mean_born_charges_e": {"Al": 2.78, "Li": 1.07, "O": -1.9, "Si": 3.25, "Zr": 4.69}}, "run_times": ["r²SCAN+rVV10 relaxation, perturbation theory with a field and Allen–Feldman sums in our DFT code (101 atoms): 354 s on 16 vCPUs (AMD EPYC)."]}